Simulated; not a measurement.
{"formula": "NdMnSbO", "space_group": "P4/nmm", "property": "band gap and magnetic moments under pressure", "method": {"name": "r²SCAN, from cells of slightly less and more volume with the shape and atoms relaxed, at 0 K", "program": "our DFT code", "known_error": "In our tests of r²SCAN on nine mostly stiff crystals without moments, the gap's dE/d ln V was on average 1.0 eV from the measured one and its dE/dP 7 meV per GPa, though a soft crystal's error per GPa can be many times that, and those tests say nothing of a magnet's slopes; none of those tests used our PAW files with 4f in the core."}, "notes": ["With 4f held in the core, the band edges are those of the other electrons, and the real crystal may have a 4f level between them.", "The slopes leave out spin–orbit coupling, which can change them.", "The remaining notes are on the crystal's structure and ground state.", "Nd is calculated as trivalent, with its 4f electrons held in the core, so their moment and levels are left out. Its PAW file is pslibrary's, regenerated with an added f projector that was set by agreement with VASP.", "The ground state's values with spin–orbit coupling are our DFT code's without it, plus the changes that VASP finds in r²SCAN, since our DFT code can't add it with our PAW files that hold 4f electrons in the core.", "r²SCAN can choose the wrong magnetic order, or give one to a crystal that really has none."], "caution": "Some of these results are doubtful; see the notes after them.", "values": {"gap_slope_with_pressure_meV_per_GPa": -7.8, "gap_slope_with_log_volume_eV": 0.52, "least_direct_gap_slope_with_log_volume_eV": 0.92, "log_moment_slope_with_log_volume": 0.3, "hydrostatic_bulk_modulus_GPa": 66.4}, "structure": {"origin_choice": 2, "cell": {"a": 4.184, "c": 9.563}, "sites": [["Nd", "2c", 0.25, 0.25, 0.3837], ["Mn", "2a", 0.75, 0.25, 0], ["Sb", "2c", 0.25, 0.25, 0.8185], ["O", "2b", 0.75, 0.25, 0.5]], "relaxed_in": "r²SCAN", "starting_structure": "a calculated one from the Materials Project"}, "ground_state": {"method": "r²SCAN", "program": "our DFT code", "energy_above_hull_meV_per_atom": 0, "band_gap_eV": 0.61, "band_gap_with_spin_orbit_eV": 0.52, "magnetic_order_without_4f_moments": "antiferromagnetic"}, "notes_on_the_results": {"notes": ["With 2% less and more volume (steps of 0.02 in ln V), and the shape and atoms relaxed, in the same magnetic order, the pressure changes by +1.38 and −1.27 GPa, which is a bulk modulus of 66.4 GPa. Each 1% of volume changes a by 0.25% and c by 0.50%.", "The r²SCAN gap changes by −11 meV when squeezed and by +10 meV when stretched, so dE/d ln V is 0.52 eV and dE/dP is −7.8 meV per GPa.", "The least direct gap changes by −19 meV when squeezed and by +18 meV when stretched, so its dE/d ln V is 0.92 eV and its dE/dP is −13.8 meV per GPa.", "The integral of the spin density's size, which is 1.12 μB per atom, changes by −0.63% when squeezed and by +0.59% when stretched, so d ln m/d ln V is 0.30.", "A slope of under 1 eV in the volume is within the method's error, so even its sign is unsure.", "The remaining notes are on the crystal's structure and ground state.", "Without a U, the gap in r²SCAN of a compound with moments on an open d shell can be several times too narrow."]}, "run_times": {"this_property": ["Our DFT code, r²SCAN relaxation in a fixed cell, 5 runs (8 atoms, 256 k-points, spin-polarised): from 12 s (1 step) to 28 s (4 steps) on 16 vCPUs (AMD EPYC), summing to 91 s.", "Our DFT code, r²SCAN single point with band energies, 3 runs (8 atoms, 256 k-points, bands at 31 k-points, spin-polarised): 30 to 36 s each on 4 vCPUs (AMD EPYC), summing to 97 s.", "Together these used 31 vCPU-minutes."]}}